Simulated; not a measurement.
{"formula": "RbFeF4", "space_group": "Pmmn", "property": "orbital make-up of the electronic states", "method": {"name": "r²SCAN+U (U = 2.5 eV on Fe), with Löwdin's projections of the states", "program": "our DFT code", "known_error": "In our tests on eleven compounds of Cr to Ni, VASP's U, which acts on other orbitals than our DFT code's, gave the d states 1 to 9 points more of the valence edge, in one made the lowest empty state another band's, and moved the d states' centre up by up to 0.4 eV and the anion's p down by up to 0.6 in the five where those were compared, while another choice of orbitals often changes a share by 10 to 60% of itself."}, "notes": ["Our DFT code projects the states on free atoms' orbitals, made orthogonal by Löwdin's method, and our own script averages over energy, so counts and shares are approximate.", "A shell's centre is the mean energy of the middle 80% of its filled states, over all its element's atoms, and its marks are the means around their 10% and 90% points. Its count includes its share of the bonds, so a formally empty shell has one too.", "What a shell has below the lowest energy that is counted, as in the 2s bands of N, O and F, is left out, so its count can be short.", "Energies are from the valence-band top, and states are counted down to −12 eV, or −17 for Rb 4p. A shell may have gaps between its marks, so its centre is a mean and needn't be a level. Weight in a distant band can pull a mark far out, and the centre too.", "The U lowers the filled states of the shell that it acts on and raises the empty ones, so these figures depend on its size.", "The shares of the highest filled and the lowest empty state are means over any states that are degenerate with them. Those within 0.3 eV can differ, since a flatter band nearby can outweigh that state.", "The rest of the states lies in shells that aren't named, such as most elements' outer s, or in no orbital, as between the atoms. Most metals' empty p shells aren't projected on, so their neighbours' counts and shares take in part of that weight.", "These states are calculated without spin–orbit coupling, which would split Rb 4p.", "The remaining notes are on the crystal's structure and ground state.", "In our tests on five chlorides and bromides, the gap in r²SCAN with a U was up to 1.5 eV too narrow. We have tested no fluoride, whose gap may be several eV too narrow.", "r²SCAN+U can choose the wrong magnetic order, or give one to a crystal that really has none."], "values": {"filled_shells": {"Rb 4p": {"electrons_per_atom": 6.0, "centre_eV": -7.57, "lower_mark_eV": -7.8, "upper_mark_eV": -7.3}, "Fe 3d": {"electrons_per_atom": 5.5, "centre_eV": -5.18, "lower_mark_eV": -6.6, "upper_mark_eV": -1.4}, "F 2p": {"electrons_per_atom": 5.7, "centre_eV": -2.25, "lower_mark_eV": -4.8, "upper_mark_eV": -1.0}}, "shares_within_0.3_eV_of_the_valence_band_top_percent": {"F 2p": 71, "Fe 3d": 26, "the rest": 3}, "shares_within_0.3_eV_of_the_conduction_band_bottom_percent": {"Fe 3d": 92, "F 2p": 8, "the rest": 1}, "shares_of_the_highest_filled_state_percent": {"F 2p": 73, "Fe 3d": 25, "the rest": 3}, "shares_of_the_lowest_empty_state_percent": {"Fe 3d": 94, "F 2p": 6}}, "structure": {"origin_choice": 2, "cell": {"a": 7.593, "b": 7.616, "c": 6.34}, "sites": [["Rb", "2a", 0.25, 0.25, 0.4564], ["Rb", "2b", 0.25, 0.75, 0.4861], ["Fe", "4c", 0, 0, 0], ["F", "4e", 0.25, 0.5524, 0.0549], ["F", "4f", 0.0475, 0.25, 0.0506], ["F", "8g", 0.0395, 0.0252, 0.7087]], "relaxed_in": "r²SCAN+U (U = 2.5 eV on Fe)", "starting_structure": "a calculated one from the Materials Project"}, "ground_state": {"method": "r²SCAN+U", "program": "our DFT code", "energy_above_hull_meV_per_atom": 0, "magnetic_order": "antiferromagnetic"}, "notes_on_the_results": {"notes": ["The highest energy at which Rb 4p holds most of the states is −7.20 eV, and the next band begins 0.25 eV above that.", "The remaining notes are on the crystal's structure and ground state.", "The crystal's relaxation began in space group P2_12_12 with 24 atoms in the primitive cell, and ended within 0.03 Å of the higher symmetry of space group Pmmn."]}, "run_times": {"this_property": ["Our DFT code, r²SCAN+U single point with density of states (48 atoms, 48 k-points, 320-point k-mesh for the density of states, spin-polarised): 3.4 min on 16 vCPUs (AMD EPYC)."]}}